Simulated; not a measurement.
{"formula": "Li3GaSiO5", "space_group": "Pna2_1", "property": "piezoelectric response", "method": {"name": "r²SCAN, from the Berry phases and stresses of strained cells, the Born charges and the vibrations at Γ, at 0 K", "program": "dft", "known_error": "In our tests of r²SCAN on three crystals like wurtzite, d₃₃ was 2 to 20% from the measured one, and a soft crystal's coefficients, or those whose electrons' and atoms' parts largely cancel, can be much further off."}, "notes": ["The coefficients are the independent ones of one domain, in Voigt's notation, with x along a and y in the plane of a and b. e is for a held strain, and d for a free crystal. Both change sign in the inverted crystal.", "The remaining notes are on the crystal's structure and ground state.", "The gap in r²SCAN is typically 20 to 30% too narrow, by our tests."], "values": {"largest_longitudinal_e_C_per_m2": 1.02, "largest_longitudinal_d_pC_per_N": 8.4, "largest_shear_d_pC_per_N": 10.7, "size_of_hydrostatic_d_pC_per_N": 0.7, "largest_longitudinal_g_mV_m_per_N": 114, "largest_thickness_coupling_k2_percent": 9.1, "largest_shear_thickness_coupling_k2_percent": 9.5, "largest_clamped_film_e31f_C_per_m2": 0.69, "largest_harvesting_figure_GPa": 7.1, "e_C_per_m2": {"e15": -0.24, "e24": -0.26, "e31": -0.37, "e32": -0.39, "e33": 1.02}, "d_pC_per_N": {"d15": -4.7, "d24": -4.5, "d31": -3.4, "d32": -4.3, "d33": 8.4}, "elastic_constants_GPa": {"C11": 162, "C12": 61.2, "C13": 52.8, "C22": 142, "C23": 50.6, "C33": 170, "C44": 57.9, "C55": 51.8, "C66": 49.7}}, "structure": {"cell": {"a": 5.376, "b": 15.544, "c": 4.846}, "sites": [["Li", "4a", 0.1647, 0.0053, 0], ["Li", "4a", 0.167, 0.593, 0.0032], ["Li", "4a", 0.1776, 0.1952, 0.0035], ["Ga", "4a", 0.1684, 0.8009, 0.0049], ["Si", "4a", 0.1665, 0.4024, 0.9997], ["O", "4a", 0.119, 0.6015, 0.4017], ["O", "4a", 0.1597, 0.2034, 0.4076], ["O", "4a", 0.1821, 0.3949, 0.3427], ["O", "4a", 0.1838, 0.9859, 0.3994], ["O", "4a", 0.1867, 0.8132, 0.3876]], "relaxed_in": "r²SCAN", "starting_structure": "a calculated one from the Materials Project"}, "ground_state": {"method": "r²SCAN", "program": "dft", "energy_above_hull_meV_per_atom": 0, "magnetic_order": "none"}, "notes_on_the_results": {"notes": ["The longitudinal e is largest in size along c, at +1.02 C/m². Of that, −0.35 comes from the electrons with the atoms held, and +1.37 from the atoms' shifts.", "A plate's most nearly longitudinal thickness vibration has a coupling k² of up to 9.1%, with the plate's normal along c. Along it, the static permittivity with the cell held is 7.0, and the stiffness against stretching is 170 GPa. A shear thickness vibration's k² is up to 9.5%, with the normal along (x, y, z) = (0.00, 0.58, 0.81). Its motion is along (x, y, z) = (0.00, 0.85, −0.52), with an e of 0.57 C/m² in size and a stiffness at zero field of 53.1 GPa. The static permittivity along that normal is 6.6.", "In a film that its substrate holds in the plane, the transverse coefficient e₃₁,f, which is the charge on its faces for a stretch in the plane, is up to 0.69 C/m² in size, with the film's normal along c. With that normal, e₃₁,f is −0.69 C/m² for any stretch in the plane. Of the −0.69, +0.29 comes from the electrons with the atoms held, and −0.98 from the atoms' shifts. The harvesting figure e₃₁,f²/ε is up to 7.1 GPa, with the normal along c, where the film's relative permittivity is 7.7.", "In size, the largest longitudinal d is 8.4 pC/N, along c. The largest voltage coefficient g of a plate with electrodes on its faces, which is d over the free crystal's permittivity, both along its normal, is 114 mV m/N, along c. The largest shear coefficient of any cut is 10.7 pC/N in size, with the field along (x, y, z) = (0.00, 0.54, 0.84), and the shear in a plane that contains the field. The hydrostatic coefficient, which is the polarisation that an equal pressure on all sides gives, is 0.7 pC/N in size. For a field along the polar axis, in whichever sense gives the larger result, the least of the three principal strain coefficients is −4.3 pC/N."]}, "run_times": {"this_property": ["r²SCAN DFPT Γ-point phonons, permittivity and Born charges with their ground state (40 atoms, 24 k-points, further k-points of its own for the field's response): 4.0 min on 16 vCPUs (Intel Xeon).", "r²SCAN single point with Berry-phase polarisation (40 atoms, 50 k-points): 19 s on 4 vCPUs (AMD EPYC).", "r²SCAN single point with Berry-phase polarisation, 6 runs (40 atoms, 50 k-points): 8 to 23 s each on 16 vCPUs, summing to 77 s.", "Together these used 86 vCPU-minutes."]}}